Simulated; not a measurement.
{"formula": "PtF4", "space_group": "P2_12_12_1", "property": "effective masses", "method": {"name": "r²SCAN without spin–orbit coupling or phonons, as the bare bands' conductivity masses, averaged over each edge's carriers at 300 K", "program": "The DFT code and BoltzTraP2 26.3.1"}, "notes": ["A carrier's mass is the harmonic mean over directions.", "The distance to the next band is the least at one k-point, among the states within 0.1 eV of the edge.", "Spin–orbit coupling on its heavy atoms can change the masses markedly.", "Coordinates of k are in the reciprocal axes of the conventional cell.", "The remaining notes are on the crystal's structure and ground state.", "In our tests on compounds of Rh, Ir, Pd, Pt or Au with oxygen or a halogen, the gap in r²SCAN was typically 30 to 50% narrower than HSE06's, which may itself be too wide.", "With spin–orbit coupling a gap in r²SCAN is usually too narrow, so it needn't be nearer the real one than the gap without."], "caution": "Some of these results are doubtful; see the notes after them.", "structure": {"cell": {"a": 5.485, "b": 4.946, "c": 9.224}, "sites": [["Pt", "4a", 0.117, 0.0922, 0.1295], ["F", "4a", 0.0897, 0.7679, 0.5302], ["F", "4a", 0.1147, 0.7772, 0.0162], ["F", "4a", 0.1717, 0.0695, 0.7628], ["F", "4a", 0.1475, 0.4316, 0.2574]], "relaxed_in": "r²SCAN", "starting_structure": "a calculated one from the Open Quantum Materials Database"}, "values": {"electron_mass_mₑ": 8.1, "electron_masses_by_direction_mₑ": {"along a": 5.1, "along c": 9.0, "along b": 16}, "electron_density_of_states_mass_mₑ": 8.4, "effective_density_of_conduction_states_at_300_K_per_cm3": 6.1e+20, "conduction_bottom_at": "Γ", "distance_to_the_next_conduction_band_eV": 0.0, "hole_mass_mₑ": 9.5, "hole_masses_by_direction_mₑ": {"along a": 6.9, "along b": 11, "along c": 13}, "hole_density_of_states_mass_mₑ": 11, "effective_density_of_valence_states_at_300_K_per_cm3": 8.5e+20, "valence_top_at": "Γ", "distance_to_the_next_valence_band_eV": 0.0}, "ground_state": {"method": "r²SCAN", "program": "dft", "energy_above_hull_meV_per_atom": 49, "magnetic_order": "none"}, "notes_on_the_results": {"notes": ["With spin–orbit coupling the valence top is at a point near k = (0, 0.38, 0), so the holes' masses may differ from these.", "The gap of these bands, 1.54 eV, is well under HSE06's with spin–orbit coupling, 3.02, so their edges may be other states than the real ones, or have other shapes.", "The remaining notes are on the crystal's structure and ground state.", "The crystal lies 49 meV per atom above another structure of this formula, a measured one (COD 4030430) in space group Fdd2."], "on_the_method": {"known_error": "We have no test on bands as narrow as its electrons' and holes', whose masses depend strongly on the functional, and whose real carriers often hop as small polarons."}}, "run_times": {"this_property": ["r²SCAN single point with band energies, 5 runs (20 atoms, 36 k-points): from 12 s (bands at 50 k-points) to 49 s (bands at 320 k-points) on 16 vCPUs, summing to 2.4 min.", "BoltzTraP2, band interpolation and Boltzmann transport (20 atoms, 10 bands, 469 irreducible k-points): 8 s on 4 vCPUs (AMD EPYC).", "Together these used 39 vCPU-minutes."]}}